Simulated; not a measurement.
{"formula": "Sc3RuIn3Ge2", "space_group": "P-62m", "property": "plasma frequency and Fermi velocity", "method": {"name": "r²SCAN", "program": "The DFT code and BoltzTraP2 26.3.1", "known_error": "In our tests on 28 metals, its plasma frequencies missed the measured ones by 13% in the median and were mostly too high, most of all in the magnets Fe and FeSn, at 1.7 and 2.6 times the measured."}, "notes": ["BoltzTraP2 interpolated the bands from 126 irreducible k-points. The sums over the Fermi surface are at 300 K, without spin–orbit coupling. The plasma frequency is Drude's, unscreened. All electrons are taken to have one mean free path λ, which isn't calculated. Correlations that make electrons heavier are left out."], "structure": {"cell": {"a": 7.088, "c": 4.135}, "sites": [["Sc", "3f", 0.4023, 0, 0], ["Ru", "1a", 0, 0, 0], ["In", "3g", 0.751, 0, 0.5], ["Ge", "2d", "1/3", "2/3", 0.5]], "relaxed_in": "r²SCAN", "starting_structure": "a calculated one from the Alexandria database"}, "values": {"plasma_frequency_eV": 2.19, "rms_fermi_velocity_1e5_m_per_s": 3.43, "resistivity_times_mean_free_path_1e-16_ohm_m2": 37.9, "lowest_plasma_frequency_eV": 2.0, "highest_plasma_frequency_eV": 2.53, "resistivity_times_mean_free_path_along_best_axis_1e-16_ohm_m2": 27.3, "resistivity_times_mean_free_path_along_worst_axis_1e-16_ohm_m2": 47.0}, "ground_state": {"method": "r²SCAN", "program": "dft", "energy_above_hull_meV_per_atom": 66, "magnetic_order": "none"}, "notes_on_the_results": {"notes": ["The plasma frequency is 2.00 eV in the ab plane and 2.53 along c, with a root mean square of 2.19. On their own k-mesh, these sums have 0.31 states per eV and atom at the Fermi level.", "The resistivity times λ is 47.0 × 10⁻¹⁶ Ω m² in the ab plane and 27.3 along c, with a harmonic mean of 37.9."]}, "run_times": {"this_property": ["r²SCAN single point with band energies (9 atoms, 360 k-points, bands at 48 k-points): 18 s on 4 vCPUs (AMD EPYC).", "r²SCAN single point with band energies, 2 runs (9 atoms, 360 k-points): 13 s (bands at 126 k-points) and 24 s (bands at 320 k-points) on 16 vCPUs (Intel Xeon).", "BoltzTraP2, band interpolation and Boltzmann transport, 2 runs (9 atoms, 6 bands): 3 s (48 irreducible k-points) and 3 s (126 irreducible k-points) on 4 vCPUs (AMD EPYC).", "Together these used 11 vCPU-minutes."]}}